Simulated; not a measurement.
{"material": "amorphous Sn₇₇Zn₁₃W₁₀ oxide", "family": "amorphous oxide semiconductors", "design": {"base": "Sn", "second": "Zn", "second_percent": 13, "third": "W", "third_percent": 10, "fourth": null, "fourth_percent": 0}, "nominal_atomic_percent": {"O": 66.33, "Sn": 25.93, "W": 3.37, "Zn": 4.38}, "method": "The learned potential PET-MAD-S 1.6 cooled 6 melts of about 100 atoms (starting temperature 3100 to 3500 K) at 68 to 77 K/ps, with its pressure corrected to DFT's, to 45% of their starting temperature, and then to 300 K in a few ps. r²SCAN+rVV10 then relaxed each glass's atoms and volume at 0 K. Springs kept the hot anions from pairing. So fast a quench leaves more disorder than a real glass has, and the composition may really crystallise or unmix. VASP then calculated the cells in r²SCAN+rVV10 at one k-point, without spin. A cell counts as relaxed if no force is over 0.15 eV/Å. A learned potential proposes how the ions follow a strain or a field, and directions in which it slides are pinned. That can leave one cell's modulus a fifth too high. The moduli are Voigt's averages, an upper bound. Neighbours are counted within 1.32 times the cation's usual distance to its three nearest anions, and their means are over the cations. The mean bond length averages each kind of bond's median. The formation energy is from the elements' crystals and molecules, whose runs had their own cutoff and k-meshes, with no correction. The electrons' responses are plain r²SCAN's. ε∞ is from our DFT code, by perturbation theory on a 3×3×3 mesh, with the cells as VASP had relaxed them. The ions' part of κ is VASP's, with Born charges from a finite field at one k-point. The spectrum is VASP's, of independent electrons on a 3×3×3 mesh, with the empty bands raised by HSE06's shift. Tauc's line is fitted where α is 30,000 to 200,000 per cm, and no gap is given where it ends well below the cells' lowest transitions. The index is at 633 nm, from our DFT code's ε∞, with that spectrum's dispersion.", "check_against_measurements": {"summary": "Against measurements on dense films and bulk glasses of oxides and oxynitrides, this method's mean error, and its root-mean-square error in a change, were: density 1% low and 5% (45 cases); Young's modulus 18% low and 21% (29 cases); index 1% high and 3% (34 cases); dielectric constant κ 3% low and 37% (76 cases); Tauc gap 13% low and 23% (31 cases, and 1 with no value). Over amorphous materials of all sorts, they were 1% high and 2% for 50 bond lengths, and 1% high and 13% for 53 coordination numbers. No formation energy or thermal conductivity was compared. Those cases had ε∞ from VASP's finite field at one k-point, so the index and κ with our DFT code's ε∞ haven't been compared with measurements.", "properties": {"density": {"bar": "met", "least_change_taken_as_resolved": "12%"}, "Young's modulus": {"bar": "missed, with an error in a change of 21% (23% among films), against a bar of 11% and 64% for predicting no change", "least_change_taken_as_resolved": "26%"}, "refractive index": {"bar": "missed, with an error in a change of 4.1% among films, against a bar of 3.5% and 19% for predicting no change", "least_change_taken_as_resolved": "7%"}, "dielectric constant κ": {"bar": "missed, with an error in a change of 37% (45% among films), against a bar of 15% and 90% for predicting no change", "least_change_taken_as_resolved": "57%"}, "mean bond length": {"bar": "missed, with an error in a change of 2.7% among films, against a bar of 2% and 22% for predicting no change", "least_change_taken_as_resolved": "4%"}, "mean coordination number": {"bar": "missed, with an error in a change of 13% (15% among films), against a bar of 10% and 69% for predicting no change", "least_change_taken_as_resolved": "17%"}}}, "density_g_per_cm3": {"mean": 6.453, "standard_error": 0.081, "cells": 6}, "youngs_modulus_gpa": {"mean": 109.605, "standard_error": 5.616, "cells": 5}, "refractive_index": {"mean": 2.091, "standard_error": 0.021, "cells": 4}, "static_dielectric_constant": {"mean": 14.856, "standard_error": 0.925, "cells": 4}, "tauc_gap_ev": {"mean": 2.841, "standard_error": 0.054, "cells": 4}, "mean_coordination": {"mean": 5.619, "standard_error": 0.075, "cells": 6}, "mean_bond_length_angstrom": {"mean": 2.039, "standard_error": 0.003, "cells": 6}, "formation_energy_ev_per_atom": {"mean": -1.779, "standard_error": 0.007, "cells": 6}, "reuss_lower_bound_on_youngs_modulus_gpa": 97.959, "neighbours": {"O": {"Sn": {"number": 2.289, "median_distance_angstrom": 2.064}, "W": {"number": 0.254, "median_distance_angstrom": 1.853}, "Zn": {"number": 0.309, "median_distance_angstrom": 2.009}}, "Sn": {"O": {"number": 5.84, "median_distance_angstrom": 2.064}}, "W": {"O": {"number": 5.05, "median_distance_angstrom": 1.853}}, "Zn": {"O": {"number": 4.731, "median_distance_angstrom": 2.009}}}, "spectrum": {"note": "Near and below the gap it includes the defect states that so fast a quench leaves.", "photon_energy_ev": [1.8, 2.3, 2.8, 3.3, 3.8, 4.3, 4.8, 5.3, 5.8], "epsilon_2": [0.0, 0.0, 0.026, 0.18, 0.565, 0.927, 1.375, 1.859, 2.325]}, "notes_on_the_results": {"remarks": ["Cell 1 gave no elastic constants. They came out unstable, which this method's noise can cause.", "HSE06's highest filled and lowest empty levels at Γ, which may be a defect's, lie 2.69, 2.61, 2.59, 2.70 eV apart in the cells. It puts the six levels on each side of the gap 1.14 eV further apart, on average, than r²SCAN does.", "Tauc's line is fitted to the cells' mean r²SCAN spectrum of independent electrons, raised by that much, where α is 30,000 to 200,000 cm⁻¹. α first reaches 10,000 cm⁻¹ at 3.20 eV and 100,000 cm⁻¹ at 4.45 eV.", "The cells' own indices are 2.086, 2.099, 2.141, 2.037, and those cells' mean density is 6.430 g/cm³."]}, "run_times": ["r²SCAN response to a field in our DFT code, 4 runs (98 to 102 atoms): 29 to 46 s each on one H100."]}